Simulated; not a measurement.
{"formula": "Cd2SeS", "space_group": "P-4m2", "property": "Seebeck coefficient against doping and temperature", "of": {"carriers": "electrons"}, "method": {"name": "Boltzmann equation at a constant relaxation time, on HSE06's bands with spin–orbit coupling, as our own script fitted them to its levels and r²SCAN's", "program": "The DFT code and BoltzTraP2 26.3.1", "known_error": "In our only tests with gaps over 1 eV in r²SCAN, on three oxides and TiCoSb, whose gaps reach 2.2 eV, it fell short of all 14 measured coefficients, typically by a third."}, "notes": ["BoltzTraP2 interpolated the bands from 185 k-points that symmetry leaves distinct, and misses further points near the edges by about 1 meV.", "Each mass is that of one parabolic band with as many electrons and the same conductivity or Seebeck coefficient.", "The values without an axis are for grains of all orientations side by side.", "While one sign of carrier conducts, the coefficient depends on how the relaxation time changes with energy, and not on its length. The second set of values has scattering in proportion to the density of states, which in doped crystals missed measurements by more, nearly always falling short, and sometimes had the wrong sign.", "The highest power factor is sought among the dopings of 10¹⁷ to 10²¹ per cm³ that give the coefficient the carriers' own sign, and leave the Fermi level within 0.5 eV of the gap.", "Doping only moves the Fermi level in the static crystal's bands, which is crude at 10²¹ per cm³. Phonon drag and polarons are left out, and whether the crystal can be so doped or so heated isn't calculated.", "The remaining notes are on the crystal's structure and ground state.", "The gap in r²SCAN+rVV10 is typically 20 to 30% too narrow, by our tests."], "caution": "Some of these results are doubtful; see the notes after them.", "structure": {"cell": {"a": 4.226, "c": 5.973}, "sites": [["Cd", "2g", 0, 0.5, 0.2621], ["Se", "1a", 0, 0, 0], ["S", "1c", 0.5, 0.5, 0.5]], "relaxed_in": "r²SCAN+rVV10", "starting_structure": "a calculated one from the Open Quantum Materials Database"}, "values": {"net_doping_per_cm3": [1e+18, 1e+19, 1e+20, 1e+21], "seebeck_coefficient_microvolt_per_K": {"300 K": [-245, -89, -24, null], "600 K": [-335, -155, -48, null], "900 K": [-391, -203, -71, null]}, "seebeck_coefficient_with_scattering_by_density_of_states_microvolt_per_K": {"300 K": [-195, -55, -7, null], "600 K": [-280, -106, -16, null], "900 K": [-332, -147, -27, null]}, "seebeck_coefficient_by_axis_microvolt_per_K": {"a": {"300 K": [-245, -88, -24, null], "600 K": [-335, -155, -48, null], "900 K": [-391, -203, -71, null]}, "c": {"300 K": [-245, -89, -24, null], "600 K": [-335, -155, -48, null], "900 K": [-391, -204, -71, null]}}, "conductivity_over_relaxation_time_1e18_per_ohm_m_s": {"300 K": [0.19, 1.8, 13, null], "600 K": [0.18, 1.7, 13, null], "900 K": [0.17, 1.6, 12, null]}, "conductivity_over_relaxation_time_by_axis_1e18_per_ohm_m_s": {"a": {"300 K": [0.19, 1.8, 13, null], "600 K": [0.18, 1.7, 13, null], "900 K": [0.17, 1.6, 12, null]}, "c": {"300 K": [0.19, 1.8, 13, null], "600 K": [0.18, 1.7, 13, null], "900 K": [0.17, 1.6, 13, null]}}, "undoped_seebeck_coefficient_microvolt_per_K": {"900 K": -664}, "undoped_seebeck_coefficient_with_scattering_by_density_of_states_microvolt_per_K": {"900 K": -934}, "undoped_seebeck_coefficient_by_axis_microvolt_per_K": {"a": {"900 K": -652}, "c": {"900 K": -690}}, "undoped_conductivity_over_relaxation_time_1e18_per_ohm_m_s": {"900 K": 0.00015}, "undoped_conductivity_over_relaxation_time_by_axis_1e18_per_ohm_m_s": {"a": {"900 K": 0.00015}, "c": {"900 K": 0.00015}}, "undoped_carriers_of_each_sign_per_cm3": {"900 K": 760000000000000.0}, "fermi_level_above_the_conduction_band_bottom_eV": {"300 K": [0.0, 0.11, 0.45, null], "600 K": [-0.07, 0.09, 0.44, null], "900 K": [-0.16, 0.05, 0.42, null]}, "conductivity_mass_in_electron_masses": {"300 K": [0.15, 0.16, 0.22, null], "600 K": [0.16, 0.17, 0.22, null], "900 K": [0.17, 0.18, 0.23, null]}, "seebeck_mass_in_electron_masses": {"300 K": [0.14, 0.14, 0.17, null], "600 K": [0.14, 0.15, 0.17, null], "900 K": [0.15, 0.15, 0.17, null]}, "highest_power_factor_over_relaxation_time_1e10_W_per_m_K2_s": {"300 K": 1.5, "600 K": 4.1, "900 K": 7.4}, "doping_at_that_power_factor_per_cm3": {"300 K": 4e+18, "600 K": 1e+19, "900 K": 3e+19}, "seebeck_coefficient_at_that_power_factor_microvolt_per_K": {"300 K": -137, "600 K": -135, "900 K": -135}, "gap_of_these_bands_eV": 1.67}, "ground_state": {"method": "r²SCAN+rVV10", "program": "dft", "energy_above_hull_meV_per_atom": 7, "magnetic_order": "none"}, "notes_on_the_results": {"notes": ["The bands are r²SCAN's, corrected by a fit to HSE06's own levels at 58 k-points. Near the edges the fit misses a point that is left out of it by about 1 meV, on average.", "The bands have a gap of 1.67 eV, against a gap of 1.19 eV in r²SCAN with spin–orbit coupling.", "Within 0.3 eV of their bottom, the conduction bands have minima at Γ (one valley).", "The undoped values hang on the gap, and the coefficient above all on the assumption that electrons and holes have the same relaxation time. At 900 K they hold only for a perfect crystal, since a real one's defects can outnumber so few carriers. At 900 K the coefficient can be tens of μV/K off, since the sums count no state over 18 kT from the Fermi level. At 300 and 600 K the gap is too wide for the sums to give them.", "A null Seebeck coefficient at one doping is where the Fermi level would lie over 0.5 eV beyond the gap, which wasn't calculated."]}, "run_times": {"this_property": ["r²SCAN single point, 2 runs (4 atoms): 4 s (96 k-points) and 8 s (392 k-points) on 4 vCPUs (AMD EPYC).", "r²SCAN single point with band energies, 2 runs (4 atoms, 96 k-points): 6 s (bands at 3 k-points) and 7 s (bands at 78 k-points) on 4 vCPUs (AMD EPYC).", "r²SCAN+SOC single point with band energies, 4 runs (4 atoms, 96 k-points): from 11 s (bands at 16 k-points) to 21 s (bands at 63 k-points) on 4 vCPUs (AMD EPYC), summing to 62 s.", "r²SCAN+SOC single point with band energies (4 atoms, 96 k-points, bands at 91 k-points): 9 s on 16 vCPUs (AMD EPYC).", "Gaussian-process model of a hybrid's correction to the bands, 3 runs: 1 to 2 s each on 4 vCPUs (AMD EPYC), summing to 4 s.", "HSE06+SOC single point with band energies, 2 runs (4 atoms, 64 k-points, light settings): 47 s (bands at 24 k-points) and 60 s (bands at 19 k-points) on 16 vCPUs (AMD EPYC).", "BoltzTraP2, band interpolation and Boltzmann transport (4 atoms, 8 bands, 185 irreducible k-points): 14 s on 4 vCPUs (AMD EPYC).", "BoltzTraP2, band interpolation and search for valleys (4 atoms, 8 bands, 185 irreducible k-points): 13 s on 4 vCPUs (AMD EPYC).", "Together these used 39 vCPU-minutes."]}}